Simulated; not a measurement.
{"formula": "La2MgPd4Sn3", "space_group": "P-4m2", "property": "orbital make-up of the electronic states", "method": {"name": "r²SCAN, with Löwdin's projections of the states", "program": "our DFT code", "known_error": "In our tests on 61 crystals, our DFT code and VASP agreed within 0.05 eV on a centre and 1 point on a share nine times in ten, but another choice of orbitals often changes a share by 10 to 60% of itself, and typically moves a centre by 0.1 eV, or by 0.3 for an early metal's d and 0.7 for a metal's p."}, "notes": ["Our DFT code projects the states on free atoms' orbitals, made orthogonal by Löwdin's method, and our own script averages over energy, so counts and shares are approximate.", "A shell's centre is the mean energy of the middle 80% of its filled states, over all its element's atoms, and its marks are the means around their 10% and 90% points. Its count includes its share of the bonds, so a formally empty shell has one too.", "Energies are from the Fermi level, and states are counted down to −12 eV, or −17 for La 5d, Sn 5s and Sn 5p. A shell may have gaps between its marks, so its centre is a mean and needn't be a level. Weight in a distant band can pull a mark far out, and the centre too.", "Densities of states are of both spins, and are converged to about 5%, except beside narrow peaks and in dips. Those at the Fermi level are averaged over about 0.1 eV, so beside a steep edge they take in its tail.", "The rest of the states lies in shells that aren't named, such as most elements' outer s, or in no orbital, as between the atoms. Most metals' empty p shells aren't projected on, so their neighbours' counts and shares take in part of that weight.", "The d shell of La is wide enough to take in part of the neighbours' states, so its weight in the filled states and at the Fermi level can be too high.", "The f shell of La is empty in the free atom, so its count is mixed in from other states, and its weight in the filled states and at the Fermi level depends much on the projection.", "These states are calculated without spin–orbit coupling, which would split Sn 5p."], "values": {"filled_shells": {"La 5d": {"electrons_per_atom": 2.1, "centre_eV": -2.06, "lower_mark_eV": -6.1, "upper_mark_eV": -0.2}, "La 4f": {"electrons_per_atom": 0.1, "centre_eV": -1.69, "lower_mark_eV": -4.3, "upper_mark_eV": -0.2}, "Pd 4d": {"electrons_per_atom": 9.4, "centre_eV": -3.26, "lower_mark_eV": -4.3, "upper_mark_eV": -2.0}, "Sn 5s": {"electrons_per_atom": 1.4, "centre_eV": -7.7, "lower_mark_eV": -8.7, "upper_mark_eV": -2.8}, "Sn 5p": {"electrons_per_atom": 2.9, "centre_eV": -2.66, "lower_mark_eV": -4.7, "upper_mark_eV": -0.4}}, "states_at_the_fermi_level_per_eV_per_atom": 0.51, "mean_states_per_eV_per_atom_in_ranges_from_the_fermi_level": {"−1.5 to 0 eV": 0.57, "−0.3 to 0 eV": 0.58, "0 to 0.3 eV": 0.63, "0 to 1.5 eV": 0.47}, "shares_at_the_fermi_level_percent": {"Sn 5p": 32, "La 5d": 32, "Pd 4d": 19, "La 4f": 3, "Sn 5s": 2, "the rest": 12}, "states_at_the_fermi_level_per_eV_per_atom_of_its_element": {"La 5d": 0.81, "La 4f": 0.081, "Pd 4d": 0.24, "Sn 5s": 0.033, "Sn 5p": 0.54}}, "structure": {"cell": {"a": 4.593, "c": 10.663}, "sites": [["La", "2g", 0, 0.5, 0.2606], ["Mg", "1a", 0, 0, 0], ["Pd", "1c", 0.5, 0.5, 0.5], ["Pd", "1d", 0, 0, 0.5], ["Pd", "2g", 0, 0.5, 0.8731], ["Sn", "1b", 0.5, 0.5, 0], ["Sn", "2g", 0, 0.5, 0.6287]], "relaxed_in": "r²SCAN", "starting_structure": "a calculated one from the Alexandria database"}, "ground_state": {"method": "r²SCAN", "program": "our DFT code", "energy_above_hull_meV_per_atom": 22, "magnetic_order": "none"}, "notes_on_the_results": {"notes": ["Within 1.5 eV of the Fermi level the density of states, per eV and atom and averaged over about 0.1 eV, is highest (0.73) at −0.75 eV. Within 1.5 eV of the Fermi level it is lowest (0.32) at −1.40 eV."]}, "run_times": {"this_property": ["Our DFT code, r²SCAN single point with density of states (10 atoms, 256 k-points, 1,372-point k-mesh for the density of states): 43 s on 16 vCPUs (AMD EPYC)."]}}